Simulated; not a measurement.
{"formula": "Na5Hf2F13", "space_group": "C2/m", "property": "point defect", "of": {"defect": "Pr on Na's site", "site": ["Na", "2a", 0, 0, 0]}, "method": {"name": "HSE06 supercell at one k-point, with the atoms held where r²SCAN left them after a search in PBEsol, and corrected for its size, with the 4f electrons of Pr held in the core, as many as Pr³⁺ has", "program": "VASP 6.6.1, with our DFT code for the band gap and the permittivities, and pydefect 0.10.1 for the correction", "known_error": "This sort of defect wasn't checked systematically, but donors' levels deeper than 0.1 eV were 0.3 eV from measured ones on average, and anion vacancies' 0.5 eV; any level at which the 4f shell of Pr gains or loses an electron is missing, and so is any charge that needs one."}, "notes": ["VASP then ran HSE06 on six of the defect's structures and on the perfect cell, with the atoms held. Those are the states that were stable in r²SCAN or might become so, and the hybrid hasn't tested any other charge. The valence-band top is the perfect cell's highest level, moved by r²SCAN's step from its k-point to the true top, and the gap of 9.0 eV is HSE06's by our DFT code. These values leave out spin–orbit coupling, which hardly changes the ground state's gap.", "The 4f electrons of Pr are held in the core, so any band edge, level or trapping that they would bring is left out.", "Only the nearest neighbours are listed, so longer bonds may be left out.", "The remaining notes are on the crystal's structure and ground state.", "The gap of a halide in r²SCAN is typically 25 to 35% too narrow, by our tests."], "caution": "Some of these results are doubtful; see the notes after them.", "structure": {"cell": {"a": 11.526, "b": 5.476, "c": 8.376, "beta": 97.25}, "sites": [["Na", "2a", 0, 0, 0], ["Na", "4i", 0.164, 0, 0.4278], ["Na", "4i", 0.2777, 0, 0.8456], ["Hf", "4i", 0.4268, 0, 0.2558], ["F", "2d", 0, 0.5, 0.5], ["F", "8j", 0.0619, 0.2618, 0.2498], ["F", "8j", 0.1337, 0.2741, 0.9303], ["F", "8j", 0.1814, 0.2624, 0.6429]], "relaxed_in": "r²SCAN", "starting_structure": "a measured one from the Crystallography Open Database"}, "values": {"host_band_gap_eV": 9.02, "stable_charges": [2, 1, 0, -1], "transition_levels": [{"charges": "+2/+1", "above_valence_band_eV": 7.24, "below_conduction_band_eV": 1.78}, {"charges": "+1/0", "above_valence_band_eV": 7.75, "below_conduction_band_eV": 1.27}, {"charges": "0/-1", "above_valence_band_eV": 8.57, "below_conduction_band_eV": 0.45}]}, "ground_state": {"method": "r²SCAN", "program": "our DFT code", "energy_above_hull_meV_per_atom": 0, "magnetic_order": "none"}, "notes_on_the_results": {"notes": ["Charges from +2 to −4 were calculated, in a supercell of 60 atoms whose images lie 9.9 Å apart. There, at one mean-value k-point, away from Γ, VASP relaxed 32 defect structures with PBEsol, and then, with r²SCAN, the best at each charge that the defect held. A relaxation stops, often at its first step in the second functional, once it is predicted to gain under 4 meV more in the first or 8 meV in the second, and that gain is counted. One that runs out of steps may have up to 50 meV left. The size correction (after Kumagai and Oba) uses a static permittivity of 5.8 to 6.8 by axis. Of three sites it is on the one that is lowest at a charge of +2, by 0.11 and 0.69 eV in PBEsol. Its other charges were started only there, and on another site its levels may differ.", "As the Fermi level rises through the gap, the defect's charge goes from +2 to +1, then 0, then −1. (+2/+1) lies 7.24 eV above the valence-band top and 1.78 eV below the conduction-band bottom. (+1/0) lies 7.75 eV above the valence-band top and 1.27 eV below the conduction-band bottom. (0/−1) lies 8.57 eV above the valence-band top and 0.45 eV below the conduction-band bottom.", "Counting from the valence-band top, the study from r²SCAN's energies, in the same gap, has (+2/+1) at 7.07 eV; (+1/0) at 7.67 eV; (0/−1) at 8.40 eV; (−1/−2) at 8.91 eV.", "At a charge of +2, it has 8 F at 2.34 to 2.44 Å, where Na had 8 F at 2.28 to 2.56 Å. At a charge of +1, with one unpaired electron and 83% of the atoms' spin on one Pr and two Hf, it has 8 F at 2.37 to 2.54 Å, where Na had 8 F at 2.28 to 2.56 Å. At a charge of 0, it has 8 F at 2.39 to 2.60 Å, where Na had 8 F at 2.28 to 2.56 Å. At a charge of −1, with one unpaired electron and 51% of the atoms' spin on one Pr, it has 8 F at 2.44 to 2.76 Å, where Na had 8 F at 2.28 to 2.56 Å, and lies 0.3 Å off the site, and one F atom has moved 1.2 Å off its site.", "In r²SCAN another spin lay about as low at a charge of −2. The hybrid wasn't run with that spin, so such a charge may be more stable than it seems here.", "In the study in r²SCAN, the last electron at a charge of −1 is bound hardly more deeply, if at all, than one that traps itself in the perfect crystal, which gains 1.27 eV with its self-interaction avoided. So it may belong or pass to the host, and that charge may not be stable. HSE06 often makes so wide a gap too narrow, by a few tenths of an eV or, in the widest, by over 2 eV, so levels may lie further from one edge or both than is given, and one just inside the true gap may be missed."]}, "run_times": {"this_property": ["Our DFT code, r²SCAN single point (20 atoms, 36 k-points): 10 s on 4 vCPUs (Intel Xeon).", "Our DFT code, HSE06 single point with band energies (20 atoms, 30 k-points, bands at 2 k-points): 86 s on 16 vCPUs (Intel Xeon).", "Our DFT code, r²SCAN single point with band energies (20 atoms, 72 k-points, bands at 4 k-points): 13 s on 4 vCPUs (Intel Xeon).", "Our DFT code, r²SCAN DFPT Γ-point phonons, permittivity and Born charges with their ground state (20 atoms, 36 k-points, further k-points of its own for the field's response): 45 s on 16 vCPUs (Intel Xeon).", "pydefect, finite-size charge corrections, 38 runs: 2 to 3 s each on 4 vCPUs (AMD EPYC), summing to 80 s.", "Its runs, timed or not, include those on the perfect crystal, and the semilocal search for the defect's structures."]}}